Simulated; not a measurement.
{"formula": "Cu(HSeO3)2", "space_group": "P2_1/c", "property": "Bader charges", "method": {"name": "r²SCAN+U (U = 3 eV on Cu), with Bader's analysis of the density", "program": "our DFT code", "known_error": "In our tests on over 100 crystals, our DFT code's and VASP's mean charges of an element differed by 0.01 e in the median, and by about 0.3 e at most, in perchlorates, where our DFT code's match a calculation with all the electrons."}, "notes": ["Sites are numbered by element in the order of the structure's list, and are given only where an element's atoms differ by 0.05 e or more.", "A Bader charge is not an oxidation state: in a salt it's usually smaller, and in an alloy it also counts how the atoms share the space.", "Our own script averages the atoms' charges, and gives any maximum of the density on a bond between two like atoms of a non-metal or metalloid to those atoms.", "The remaining notes are on the crystal's structure and ground state.", "In our tests on ten oxides and oxychlorides of divalent Cu, the gap in r²SCAN with a U missed measured ones by 0.4 eV on average, and was from 1.0 too narrow to 0.4 too wide.", "r²SCAN+U can choose the wrong magnetic order, or give one to a crystal that really has none."], "structure": {"cell": {"a": 5.816, "b": 7.346, "c": 8.495, "beta": 130.63}, "sites": [["Cu", "2a", 0, 0, 0], ["H", "4e", 0.0714, 0.0958, 0.6666], ["Se", "4e", 0.3621, 0.6668, 0.2852], ["O", "4e", 0.0813, 0.7368, 0.037], ["O", "4e", 0.1652, 0.0167, 0.7909], ["O", "4e", 0.4207, 0.0499, 0.2448]], "relaxed_in": "r²SCAN+U (U = 3 eV on Cu)", "starting_structure": "a calculated one from the Materials Project"}, "values": {"mean_charges_e": {"Cu": 1.29, "H": 0.65, "Se": 2.1, "O": -1.13}, "charges_of_unlike_sites_e": {"O1": -1.13, "O2": -1.16, "O3": -1.1}, "mean_basin_volumes_Å3": {"Cu": 9.6, "H": 1.6, "Se": 15.7, "O": 15.5}}, "ground_state": {"method": "r²SCAN+U", "program": "our DFT code", "energy_above_hull_meV_per_atom": 0, "magnetic_order": "antiferromagnetic"}, "run_times": {"this_property": ["Our DFT code, r²SCAN+U single point with Bader charges (44 atoms, 80 k-points, spin-polarised): 70 s on 16 vCPUs (AMD EPYC)."]}}